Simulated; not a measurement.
{"formula": "NiIrCl6", "space_group": "P-31c", "property": "Bader charges", "method": {"name": "r²SCAN+U+rVV10 (U = 2.4 eV on Ni), with Bader's analysis of the density", "program": "our DFT code", "known_error": "In our tests on over 100 crystals, our DFT code's and VASP's mean charges of an element differed by 0.01 e in the median, and by about 0.3 e at most, in perchlorates, where our DFT code's match a calculation with all the electrons."}, "notes": ["A Bader charge is not an oxidation state: in a salt it's usually smaller, and in an alloy it also counts how the atoms share the space.", "Our own script averages the atoms' charges, and gives any maximum of the density on a bond between two like atoms of a non-metal or metalloid to those atoms.", "Electrons between the atoms, as in an electride, count as an atom's unless the density has a maximum there.", "The values leave out spin–orbit coupling.", "The remaining notes are on the crystal's structure and ground state.", "The magnetic orders were compared without spin–orbit coupling, which is strong on Ir, and can change which is lowest.", "r²SCAN+U+rVV10 can choose the wrong magnetic order, or give one to a crystal that really has none."], "caution": "The crystal's structure or ground state is in some doubt; see the notes after the results.", "values": {"mean_charges_e": {"Ni": 1.15, "Ir": 1.21, "Cl": -0.39}, "mean_basin_volumes_Å3": {"Ni": 9.9, "Ir": 14.0, "Cl": 24.9}}, "structure": {"cell": {"a": 5.996, "c": 11.114}, "sites": [["Ni", "2a", 0, 0, 0.25], ["Ir", "2c", "1/3", "2/3", 0.25], ["Cl", "12i", 0.0202, 0.3421, 0.1313]], "relaxed_in": "r²SCAN+U+rVV10 (U = 2.4 eV on Ni)", "starting_structure": "a calculated one, made by putting other elements into a structure from the Materials Project or the Crystallography Open Database and relaxing it with the learned potential PET-OMat"}, "ground_state": {"method": "r²SCAN+U+rVV10", "program": "our DFT code", "energy_above_hull_meV_per_atom": 0, "magnetic_order": "ferrimagnetic"}, "notes_on_the_results": {"notes": ["The remaining notes are on the crystal's structure and ground state.", "The Ir ions lie on a symmetry axis and, by a rough count from the net moment, may have their d level partly filled. Uniform strains that split it led to no clearly lower state, but no run started from a Jahn–Teller distortion that alternates from ion to ion. So r²SCAN+U+rVV10 could have missed a gap that needs such a distortion, or an order of the orbitals or charges.", "The crystal comes out as a metal with its U, which suits insulators: a U favours moments, and an order of charges or orbitals that would open a gap can be missed.", "Spin–orbit coupling takes the ground state's density of states at the Fermi level from 0.64 to 0.37 per eV per atom. So large a change may come from a sharp peak, and is then unreliable."]}, "run_times": {"this_property": ["Our DFT code, r²SCAN+U+rVV10 single point with Bader charges (16 atoms, 320 k-points, spin-polarised): 37 s on 16 vCPUs (AMD EPYC)."]}}